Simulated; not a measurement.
{"formula": "Na6BeO4", "space_group": "P6_3mc", "property": "band gap", "method": {"name": "HSE06, without phonons or spin–orbit coupling, but for the values that name the coupling", "program": "dft", "known_error": "In our tests on 150 semiconductors to which it gave 1 to 4 eV, HSE06 missed the measured gap by 0.3 eV on average, and was up to about 1 eV too narrow in ionic ones."}, "notes": ["HSE06's band edges were sought on its k-mesh, at points where the ground state's bands lie at or near their edges, and where its own levels pointed to a narrower gap. So a place that symmetry doesn't fix is usually taken from those bands, and is only rough.", "Coordinates of k are in the reciprocal axes of the conventional cell."], "values": {"band_gap_eV": 3.64, "gap_type": "indirect, but nearly direct", "valence_top_at": "near k = (0.5, 0, 0.25)", "conduction_bottom_at": "Γ", "least_direct_gap_eV": 3.65, "least_direct_gap_at": "Γ", "band_gap_with_spin_orbit_eV": 3.64}, "structure": {"cell": {"a": 7.203, "c": 5.677}, "sites": [["Na", "6c", 0.1448, 0.8552, 0], ["Na", "6c", 0.4672, 0.5328, 0.3223], ["Be", "2b", "1/3", "2/3", 0.716], ["O", "2b", "1/3", "2/3", 0.0134], ["O", "6c", 0.2018, 0.7982, 0.6157]], "relaxed_in": "r²SCAN", "starting_structure": "a calculated one from the Materials Project"}, "ground_state": {"method": "r²SCAN", "program": "dft", "energy_above_hull_meV_per_atom": 26, "band_gap_eV": 2.71, "magnetic_order": "none"}, "notes_on_the_results": {"notes": ["Spin–orbit coupling doesn't change the gap in r²SCAN on this structure, and so is taken not to change HSE06's."]}, "run_times": {"this_property": ["HSE06 single point with band energies (22 atoms, 4×4×4 k-mesh, bands at 2 k-points): 70 s on 16 vCPUs (Intel Xeon).", "r²SCAN+SOC single point with band energies (22 atoms, 4×4×4 k-mesh, with a search for the band edges over many further k-points): 43 s on 16 vCPUs (Intel Xeon).", "Together these used 30 vCPU-minutes.", "Of these, the runs added for a study of the band edges with spin–orbit coupling (methods run: r²SCAN+SOC) used 11 vCPU-minutes.", "A calculation may also rest on runs that weren't added for it."]}}